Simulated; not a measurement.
{"formula": "C13H16Cl2N4O4S", "space_group": "P-1", "property": "orbital make-up of the electronic states", "method": {"name": "r²SCAN+rVV10, with Löwdin's projections of the states", "program": "our DFT code", "known_error": "In our tests on 61 crystals, our DFT code and VASP agreed within 0.05 eV on a centre and 1 point on a share nine times in ten, but another choice of orbitals often changes a share by 10 to 60% of itself, and typically moves a centre by 0.1 eV, or by 0.3 for an early metal's d and 0.7 for a metal's p."}, "notes": ["Our DFT code projects the states on free atoms' orbitals, made orthogonal by Löwdin's method, and our own script averages over energy, so counts and shares are approximate.", "A shell's centre is the mean energy of the middle 80% of its filled states, over all its element's atoms, and its marks are the means around their 10% and 90% points. Its count includes its share of the bonds, so a formally empty shell has one too.", "Energies are from the valence-band top, and states are counted down to −12 eV. A shell may have gaps between its marks, so its centre is a mean and needn't be a level. Weight in a distant band can pull a mark far out, and the centre too.", "The shares of the highest filled and the lowest empty state are means over any states that are degenerate with them. Those within 0.3 eV can differ, since a flatter band nearby can outweigh that state.", "The rest of the states lies in shells that aren't named, such as most elements' outer s, or in no orbital, as between the atoms.", "The remaining notes are on the crystal's structure and ground state.", "In a crystal of molecules, the gap in r²SCAN+rVV10 was typically 35 to 45% narrower than by G₀W₀ in our tests."], "caution": "Some of these results are doubtful; see the notes after them.", "structure": {"cell": {"a": 6.377, "b": 9.701, "c": 13.395, "alpha": 79.4, "beta": 89.18, "gamma": 80.62}, "sites": [["C", "2i", 0.0364, 0.2245, 0.4168], ["C", "2i", 0.2291, 0.0449, 0.1004], ["C", "2i", 0.2644, 0.3938, 0.7881], ["C", "2i", 0.2708, 0.2481, 0.8128], ["C", "2i", 0.3562, 0.6739, 0.0271], ["C", "2i", 0.3871, 0.223, 0.5015], ["C", "2i", 0.3746, 0.1513, 0.3398], ["C", "2i", 0.3771, 0.0948, 0.1697], ["C", "2i", 0.4206, 0.4533, 0.7298], ["C", "2i", 0.4031, 0.7866, 0.2805], ["C", "2i", 0.4151, 0.6398, 0.3031], ["C", "2i", 0.4367, 0.1579, 0.778], ["C", "2i", 0.4433, 0.2335, 0.1085], ["H", "2i", 0.0333, 0.7088, 0.6534], ["H", "2i", 0.0159, 0.7229, 0.5202], ["H", "2i", 0.0218, 0.8771, 0.5716], ["H", "2i", 0.1024, 0.1327, 0.0718], ["H", "2i", 0.1069, 0.1575, 0.2528], ["H", "2i", 0.1486, 0.2037, 0.8587], ["H", "2i", 0.1555, 0.9586, 0.1424], ["H", "2i", 0.2449, 0.643, 0.9777], ["H", "2i", 0.2763, 0.2719, 0.5521], ["H", "2i", 0.2755, 0.7116, 0.0913], ["H", "2i", 0.273, 0.8546, 0.3088], ["H", "2i", 0.3184, 0.0097, 0.0373], ["H", "2i", 0.4175, 0.5671, 0.7135], ["H", "2i", 0.4671, 0.1207, 0.5425], ["H", "2i", 0.4808, 0.5844, 0.0533], ["H", "2i", 0.5059, 0.2908, 0.477], ["O", "2i", 0.1165, 0.0653, 0.68], ["O", "2i", 0.1779, 0.8355, 0.7953], ["O", "2i", 0.3883, 0.3491, 0.1302], ["O", "2i", 0.4443, 0.7929, 0.9717], ["N", "2i", 0.2673, 0.2046, 0.4144], ["N", "2i", 0.2666, 0.1256, 0.2605], ["N", "2i", 0.4147, 0.88, 0.649], ["N", "2i", 0.4285, 1.0094, 0.8034], ["S", "2i", 0.2672, 0.9465, 0.7293], ["Cl", "2i", 0.0575, 0.5024, 0.8343], ["Cl", "2i", 0.2181, 0.5701, 0.3774]], "relaxed_in": "r²SCAN+rVV10", "starting_structure": "a measured one from the Crystallography Open Database"}, "values": {"filled_shells": {"C 2p": {"electrons_per_atom": 2.7, "centre_eV": -5.29, "lower_mark_eV": -9.1, "upper_mark_eV": -1.8}, "H 1s": {"electrons_per_atom": 0.7, "centre_eV": -5.4, "lower_mark_eV": -9.6, "upper_mark_eV": -3.0}, "O 2p": {"electrons_per_atom": 4.6, "centre_eV": -3.78, "lower_mark_eV": -7.3, "upper_mark_eV": -1.4}, "N 2p": {"electrons_per_atom": 3.6, "centre_eV": -4.42, "lower_mark_eV": -9.9, "upper_mark_eV": -0.3}, "S 3p": {"electrons_per_atom": 1.4, "centre_eV": -7.41, "lower_mark_eV": -10.5, "upper_mark_eV": -3.6}, "Cl 3p": {"electrons_per_atom": 5.1, "centre_eV": -3.1, "lower_mark_eV": -6.3, "upper_mark_eV": -1.2}}, "shares_within_0.3_eV_of_the_valence_band_top_percent": {"N 2p": 69, "H 1s": 12, "O 2p": 9, "C 2p": 7, "Cl 3p": 1, "the rest": 2}, "shares_within_0.3_eV_of_the_conduction_band_bottom_percent": {"C 2p": 83, "Cl 3p": 3, "N 2p": 2, "O 2p": 1, "S 3p": 1, "H 1s": 1, "the rest": 9}, "shares_of_the_highest_filled_state_percent": {"N 2p": 68, "H 1s": 10, "O 2p": 10, "C 2p": 9, "the rest": 2}, "shares_of_the_lowest_empty_state_percent": {"C 2p": 82, "N 2p": 2, "S 3p": 2, "H 1s": 2, "Cl 3p": 2, "O 2p": 1, "the rest": 10}}, "ground_state": {"method": "r²SCAN+rVV10", "program": "our DFT code", "energy_above_hull_meV_per_atom": 304, "magnetic_order": "none"}, "notes_on_the_results": {"notes": ["What a shell has below the lowest energy that is counted, as in the 2s bands of N, O and F, is left out, so its count can be short. That limit may run through a band here, so the marks and centres of S 3p may depend on it.", "The remaining notes are on the crystal's structure and ground state.", "Its volume ends 6% smaller than in the measured structure from which it began. The calculation leaves out thermal and zero-point expansion."]}, "run_times": {"this_property": ["Our DFT code, r²SCAN+rVV10 single point with density of states (80 atoms, 36 k-points, 270-point k-mesh for the density of states): 6.0 min on 16 vCPUs (Intel Xeon)."]}}